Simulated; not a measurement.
{"formula": "K4H3F", "space_group": "Pm-3m", "property": "orbital make-up of the electronic states", "method": {"name": "r²SCAN, with Löwdin's projections of the states", "program": "our DFT code", "known_error": "In our tests on 61 crystals, our DFT code and VASP agreed within 0.05 eV on a centre and 1 point on a share nine times in ten, but another choice of orbitals often changes a share by 10 to 60% of itself, and typically moves a centre by 0.1 eV, or by 0.3 for an early metal's d and 0.7 for a metal's p."}, "notes": ["Our DFT code projects the states on free atoms' orbitals, made orthogonal by Löwdin's method, and our own script averages over energy, so counts and shares are approximate.", "A shell's centre is the mean energy of the middle 80% of its filled states, over all its element's atoms, and its marks are the means around their 10% and 90% points. Its count includes its share of the bonds, so a formally empty shell has one too.", "What a shell has below the lowest energy that is counted, as in the 2s bands of N, O and F, is left out, so its count can be short.", "Energies are from the valence-band top, and states are counted down to −12 eV, or −17 for K 3p. A shell may have gaps between its marks, so its centre is a mean and needn't be a level. Weight in a distant band can pull a mark far out, and the centre too.", "The shares of the highest filled and the lowest empty state are means over any states that are degenerate with them. Those within 0.3 eV can differ, since a flatter band nearby can outweigh that state.", "The remaining notes are on the crystal's structure and ground state.", "The gap in r²SCAN is typically 20 to 30% too narrow, by our tests."], "caution": "Some of these results are doubtful; see the notes after them.", "structure": {"cell": {"a": 5.536}, "sites": [["K", "1a", 0, 0, 0], ["K", "3c", 0, 0.5, 0.5], ["H", "3d", 0.5, 0, 0], ["F", "1b", 0.5, 0.5, 0.5]], "relaxed_in": "r²SCAN", "starting_structure": "a calculated one from the Alexandria database"}, "values": {"filled_shells": {"K 3p": {"electrons_per_atom": 6.0, "centre_eV": -12.8, "lower_mark_eV": -13.0, "upper_mark_eV": -12.7}, "H 1s": {"electrons_per_atom": 1.6, "centre_eV": -0.4, "lower_mark_eV": -1.0, "upper_mark_eV": -0.2}, "F 2p": {"electrons_per_atom": 5.8, "centre_eV": -2.97, "lower_mark_eV": -3.1, "upper_mark_eV": -2.8}}, "shares_within_0.3_eV_of_the_valence_band_top_percent": {"H 1s": 90, "the rest": 10}, "shares_within_0.3_eV_of_the_conduction_band_bottom_percent": {"H 1s": 3, "the rest": 97}, "shares_of_the_highest_filled_state_percent": {"H 1s": 95, "the rest": 5}, "shares_of_the_lowest_empty_state_percent": {"the rest": 100}}, "ground_state": {"method": "r²SCAN", "program": "our DFT code", "energy_above_hull_meV_per_atom": 9, "magnetic_order": "none"}, "notes_on_the_results": {"notes": ["The highest energy at which K 3p holds most of the states is −12.63 eV, and the next band begins 9.50 eV above that.", "The rest of the states lies in shells that aren't named, such as most elements' outer s, or in no orbital, as between the atoms. At the conduction-band bottom it is so large that the named shells are a poor description. Most metals' empty p shells aren't projected on, so their neighbours' counts and shares take in part of that weight."]}, "run_times": {"this_property": ["Our DFT code, r²SCAN single point with density of states (8 atoms, 5×5×5 k-mesh, 10×10×10 k-mesh for the density of states): 15 s on 4 vCPUs (Intel Xeon)."]}}